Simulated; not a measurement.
{"formula": "C22H18CuLu2N2O18", "space_group": "P-1", "property": "magnetic ordering temperature, exchange couplings and magnons", "method": {"name": "r²SCAN+rVV10 fit to collinear orders' energies, with a classical Monte Carlo", "program": "The DFT code and UppASD 6.0.2", "known_error": "Our tests had too few crystals with such spins to give its error."}, "notes": ["These values belong to the calculated collinear order, which may well not be the real one, and another order would have others.", "The couplings are from the energies of collinear orders, with the relaxed crystal held. 14 runs were made, in cells of up to 126 atoms. The k-meshes have 8 to 12 points.", "This fit gave KCuF₃ five times its measured temperature, so with spins on Cu its temperatures may be far too high.", "The model leaves out anisotropy, which can hold a collinear order against a small gain.", "The Curie–Weiss temperature is much rougher than an ordering temperature, and can have the wrong sign where couplings compete.", "A coupling's neighbours are the number of such pairs that an atom of its first site has, on average.", "With the same couplings, quantum spins S would have mean-field and Curie–Weiss temperatures (S + 1)/S times as large as these classical ones.", "The remaining notes are on the crystal's structure and ground state.", "r²SCAN binds monovalent Cu in oxides too weakly against divalent Cu and the metal, by about 0.1 eV for each Cu atom in our test against measurement. So it makes Cu₂O unstable against CuO and Cu, though the real one is stable.", "Without a U, the gap in r²SCAN+rVV10 of a compound with moments on an open d shell can be several times too narrow.", "r²SCAN+rVV10 can choose the wrong magnetic order, or give one to a crystal that really has none."], "caution": "Some of these results are doubtful; see the notes after them.", "structure": {"cell": {"a": 6.441, "b": 7.844, "c": 12.94, "alpha": 102.75, "beta": 91.58, "gamma": 101.37}, "sites": [["N", "2i", 0.2158, 0.8909, 0.0504], ["H", "2i", 0.0033, 0.9457, 0.3653], ["H", "2i", 0.0799, 0.6302, 0.9804], ["H", "2i", 0.1083, 0.2247, 0.2963], ["H", "2i", 0.1444, 0.8242, 0.2715], ["H", "2i", 0.1585, 0.2982, 0.4211], ["H", "2i", 0.2175, 0.8918, 0.5152], ["H", "2i", 0.3802, 0.9946, 0.4275], ["H", "2i", 0.3271, 0.2722, 0.8338], ["H", "2i", 0.3647, 0.5113, 0.0613], ["Lu", "2i", 0.4283, 0.5751, 0.6475], ["Cu", "1a", 0, 0, 0], ["C", "2i", 0.0869, 0.8349, 0.3505], ["C", "2i", 0.0734, 0.3322, 0.6487], ["C", "2i", 0.2124, 0.7166, 0.0319], ["C", "2i", 0.2707, 0.873, 0.4351], ["C", "2i", 0.2702, 0.9173, 0.7745], ["C", "2i", 0.3518, 0.1997, 0.1193], ["C", "2i", 0.3733, 0.6535, 0.0746], ["C", "2i", 0.3743, 0.0107, 0.1123], ["C", "2i", 0.3884, 0.7226, 0.4151], ["C", "2i", 0.4559, 0.0422, 0.8437], ["C", "2i", 0.4574, 0.2252, 0.8653], ["O", "2i", 0.0893, 0.9222, 0.8045], ["O", "2i", 0.1367, 0.3626, 0.5603], ["O", "2i", 0.153, 0.4391, 0.7342], ["O", "2i", 0.2038, 0.2206, 0.0598], ["O", "2i", 0.2215, 0.2863, 0.3525], ["O", "2i", 0.3087, 0.8243, 0.6864], ["O", "2i", 0.4491, 0.671, 0.3244], ["O", "2i", 0.4235, 0.6424, 0.4875], ["O", "2i", 0.4779, 0.3269, 0.1787]], "relaxed_in": "r²SCAN+rVV10", "starting_structure": "a measured one from the Crystallography Open Database"}, "values": {"curie_temperature_K": null, "mean_field_temperature_K": null, "curie_weiss_temperature_K": -0.34, "model_keeps_the_order": false, "magnon_bandwidth_meV": null, "mean_spins_with_what_they_induce_μB": {"Cu": 1.0}, "chief_couplings": [{"pair": "Cu–Cu", "distance_Å": 6.44, "neighbours": 2, "J_meV": -0.01}, {"pair": "Cu–Cu", "distance_Å": 7.84, "neighbours": 2, "J_meV": -0.03}, {"pair": "Cu–Cu", "distance_Å": 9.12, "neighbours": 2, "J_meV": 0.0}]}, "ground_state": {"method": "r²SCAN+rVV10", "program": "dft", "energy_above_hull_meV_per_atom": 154, "magnetic_order": "ferromagnetic", "kind_of_order_is_decided_in_this_method": false}, "notes_on_the_results": {"notes": ["They are fitted to E = −Σ J e·e over pairs of unit vectors, so a positive J favours parallel spins. There are 4 couplings, out to 12.9 Å, which take in those of longer bonds. Of the couplings, 1 is too small to tell from none, and taken as none. The fit misses the energies by 0.00 meV per spin, where those energies span 0.08 meV per spin. One of the orders lies 0.08 meV per spin below the calculated order.", "All of one atom's couplings add up to: Cu −0.09 meV.", "Cooled in UppASD, the model ends in a spiral or canted state, 0.09 meV per spin below this order. In that state the Cu–Cu pairs at 6.44 Å that are parallel in this order have a mean cosine of −1.00, and the Cu–Cu pairs at 7.84 Å that are parallel in this order have a mean cosine of −1.00.", "In a classical Monte Carlo (UppASD) the cooled state orders at 0.13 K, against 0.32 K in mean field. Since that state isn't the collinear order that was calculated, neither of its temperatures is given as a value. In one direction its order has next to no stiffness, since its layers or chains are hardly coupled or since couplings cancel, and a lone layer or chain of such spins never quite orders. So the Monte Carlo's figure is only an estimate: the temperature at which the order spreads across the finite sample that was simulated, or across one of its layers. Whether and where the real crystal orders would depend on its anisotropy and on quantum fluctuations, which are left out.", "The remaining notes are on the crystal's structure and ground state.", "The magnetic order is undecided, since the lowest states are too close to rank with confidence.", "The gap depends on the order: in r²SCAN+rVV10 and on the same k-points, another state, with opposed spins and no net moment, has a gap that is 0.06 eV wider."]}, "run_times": {"this_property": ["r²SCAN+rVV10 single point, 14 runs (126 atoms, spin-polarised): from 25 s (8 k-points) to 42 s (12 k-points) on 16 vCPUs (AMD EPYC), summing to 8.0 min.", "UppASD, classical Heisenberg Monte Carlo temperature scan with the model's ground state (1 spin and 3 couplings per cell, supercells of some thousands of spins): 68 s on 16 vCPUs (AMD EPYC).", "Together these used 2.4 vCPU-hours."]}}